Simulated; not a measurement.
{"formula": "Y4Si3", "space_group": "I-43d", "property": "band gap", "method": {"name": "HSE06, without phonons or spin–orbit coupling", "program": "dft", "known_error": "In our tests HSE06 closed several narrow gaps, of up to 0.3 eV, and an optical one of 0.75 eV. A zero can also be false where the real crystal has a lower symmetry."}, "structure": {"cell": {"a": 8.795}, "sites": [["Y", "16c", 0.0658, 0.0658, 0.0658], ["Si", "12a", 0.375, 0, 0.25]], "relaxed_in": "r²SCAN", "starting_structure": "a calculated one, made by putting other elements into a structure from the Materials Project or the Crystallography Open Database and relaxing it with the learned potential PET-OMat"}, "values": {"band_gap_eV": 0.0}, "ground_state": {"method": "r²SCAN", "program": "dft", "energy_above_hull_meV_per_atom": 6, "band_gap_eV": 0.0, "magnetic_order": "none"}, "notes_on_the_results": {"notes": ["The valence and conduction bands overlap, by at least 0.31 eV."]}, "run_times": {"this_property": ["HSE06 single point with band energies (14 atoms, 4×4×4 k-mesh, bands at 4 k-points): 90 s on 16 vCPUs (Intel Xeon)."]}}